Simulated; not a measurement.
{"formula": "In3(BF4)F2", "space_group": "Cmcm", "property": "spin–orbit splittings at the band edges", "method": {"name": "r²SCAN with spin–orbit coupling", "program": "dft", "known_error": "In our tests on 11 semiconductors with no atom heavier than tellurium, r²SCAN's split-off energies were typically 5% under the measured ones (in Carrier and Wei, arXiv:cond-mat/0403409), while its gaps are usually too narrow, and its spin splittings have had only one test against measurement (Sakano et al., arXiv:1205.3005)."}, "notes": ["The bands, and so the gap, were made self-consistent with spin–orbit coupling, with no atom moved.", "The crystal has an inversion, which with time reversal keeps every level twofold, so no band's spins are split.", "Coordinates of k are in the reciprocal axes of the conventional cell.", "The remaining notes are on the crystal's structure and ground state.", "The gap of a halide in r²SCAN+rVV10 is typically 25 to 35% too narrow, by our tests."], "structure": {"cell": {"a": 8.634, "b": 15.409, "c": 5.598}, "sites": [["In", "4c", 0, 0.0933, 0.25], ["In", "8g", 0.2529, 0.8801, 0.25], ["B", "4c", 0, 0.6374, 0.25], ["F", "8e", 0.1577, 0, 0], ["F", "8f", 0, 0.4159, 0.5444], ["F", "8g", 0.1334, 0.688, 0.25]], "relaxed_in": "r²SCAN+rVV10", "starting_structure": "a calculated one from the Alexandria database"}, "values": {"r²SCAN_gap_without_the_coupling_eV": 2.2, "r²SCAN_gap_with_the_coupling_eV": 2.18, "valence_top_at": "near k = (0.64, 0.03, 0)", "conduction_bottom_at": "near k = (0, 0, 0.27)", "valence_spin_splitting_meV": 0, "valence_spin_splitting_coefficient_α_eV_Å": 0, "conduction_spin_splitting_meV": 0, "conduction_spin_splitting_coefficient_α_eV_Å": 0}, "ground_state": {"method": "r²SCAN+rVV10", "program": "dft", "energy_above_hull_meV_per_atom": 74, "magnetic_order": "none"}, "notes_on_the_results": {"notes": ["Without the coupling, neither edge is a threefold level that lies clear of the other bands, so no split-off energy is given."]}, "run_times": {"this_property": ["r²SCAN single point, 2 runs (20 atoms): 10 s (24 k-points) and 23 s (120 k-points) on 4 vCPUs (AMD EPYC).", "r²SCAN single point with band energies, 2 runs (20 atoms, 24 k-points): 7 s (bands at 27 k-points) and 12 s (bands at 47 k-points) on 16 vCPUs (AMD EPYC).", "r²SCAN single point with band energies (20 atoms, 24 k-points, bands at 17 k-points): 15 s on 4 vCPUs (AMD EPYC).", "r²SCAN+SOC single point with band energies (20 atoms, 24 k-points, with a search for the band edges over many further k-points): 17 s on 16 vCPUs (AMD EPYC).", "Together these used 13 vCPU-minutes."]}}